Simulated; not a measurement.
{"formula": "MgCdTeSe", "space_group": "R3m", "property": "point defect", "of": {"defect": "Te vacancy"}, "method": {"name": "DD-RSH-CAM supercell at one k-point, with the atoms held where r²SCAN+rVV10 left them after a search in PBEsol, and corrected for its size", "program": "VASP 6.6.1, with our DFT code for the band gap and the permittivities, and pydefect 0.10.1 for the correction", "known_error": "Seven anion vacancies' levels were 0.2 eV from measured ones on average."}, "notes": ["Charges from +2 to −2 were calculated, in a supercell of 48 atoms whose images lie 11.7 Å apart. There, at one mean-value k-point, away from Γ, VASP relaxed 14 defect structures with PBEsol, and then, with r²SCAN+rVV10, the best at each charge that the defect held. A relaxation stops, often at its first step in the second functional, once it is predicted to gain under 4 meV more in the first or 8 meV in the second, and that gain is counted. One that runs out of steps may have up to 50 meV left. The size correction (after Kumagai and Oba) uses a static permittivity of 8.5.", "Only the nearest neighbours are listed, so longer bonds may be left out.", "The remaining notes are on the crystal's structure and ground state.", "The gap in r²SCAN+rVV10 is typically 20 to 30% too narrow, by our tests.", "With spin–orbit coupling a gap in r²SCAN+rVV10 is usually too narrow, so it needn't be nearer the real one than the gap without."], "caution": "Some of these results are doubtful; see the notes after them.", "values": {"host_band_gap_eV": 2.35, "stable_charges": [2, 0, -2], "further_charges_may_be_stable": true, "transition_levels": [{"charges": "+2/0", "above_valence_band_eV": 0.79, "below_conduction_band_eV": 1.56}, {"charges": "0/-2", "above_valence_band_eV": 2.28, "below_conduction_band_eV": 0.07}]}, "structure": {"cell": {"a": 4.409, "c": 21.656}, "sites": [["Mg", "3a", 0, 0, 0], ["Cd", "3a", 0, 0, 0.4864], ["Te", "3a", 0, 0, 0.8709], ["Se", "3a", 0, 0, 0.364]], "relaxed_in": "r²SCAN+rVV10", "starting_structure": "a calculated one from the Alexandria database"}, "ground_state": {"method": "r²SCAN+rVV10", "program": "our DFT code", "energy_above_hull_meV_per_atom": 72, "magnetic_order": "none"}, "notes_on_the_results": {"notes": ["VASP then ran DD-RSH-CAM on five of the defect's structures and on the perfect cell, with the atoms held. Those are the states that were stable in r²SCAN or might become so, and the hybrid hasn't tested any other charge. The valence-band top is the perfect cell's highest level, moved by r²SCAN's step from its k-point to the true top, and the gap of 2.4 eV is DD-RSH-CAM's by our DFT code. These values leave out spin–orbit coupling, which narrows the ground state's gap by 0.26 eV. DD-RSH-CAM's share of exact exchange falls from 100% at short range to 17% at long range, which is the inverse of the crystal's electronic permittivity, and is half way between at 0.4 Å.", "As the Fermi level rises through the gap, the defect's charge goes from +2 to 0, then −2. (+2/0) lies 0.79 eV above the valence-band top and 1.56 eV below the conduction-band bottom. It takes more than one electron at once (negative U), and there the charge +1 lies 0.43 eV higher. (0/−2) lies 2.28 eV above the valence-band top and 0.07 eV below the conduction-band bottom. It takes more than one electron at once, but there the charge −1 lies 0.06 eV higher, so near that a negative U isn't shown.", "Counting from the valence-band top, the study from r²SCAN+rVV10's energies, in HSE06's gap of 1.8 eV, has (+2/0) at 0.30 eV. That puts (+2/0) 1.53 eV below HSE06's conduction-band bottom.", "At a charge of +2, its 3 nearest Cd (at first 2.78 Å away) move about 0.5 Å outwards, and its nearest Mg (at first 2.80 Å away) moves about 0.65 Å outwards. At a charge of 0, its 3 nearest Cd (at first 2.78 Å away) move about 0.7 Å inwards, and its nearest Mg (at first 2.80 Å away) moves about 0.65 Å outwards. At a charge of −2, one Cd atom nearby moves 1.8 Å towards the site, and then has 1 Mg at 2.80 Å, 2 Te at 3.02 to 3.08 Å and 2 Cd at 3.10 to 3.38 Å, while one other Cd atom moves 1.0 Å towards the site.", "That near the conduction-band bottom, and at so high a charge, (0/−2) may not lie in the gap at all, given the error of the correction for the cell's size."]}, "run_times": {"this_property": ["Our DFT code, r²SCAN DFPT permittivity and Born charges with their ground state (4 atoms, 196 k-points, further k-points of its own for the field's response): 46 s on 4 vCPUs (AMD EPYC).", "Our DFT code, RPA@r²SCAN dielectric matrix at one q-point with its ground state (4 atoms, 4 k-points, 1,091 empty bands, 150 eV screening cutoff): 9 s on 16 vCPUs (AMD EPYC).", "Our DFT code, DD-RSH-CAM single point (4 atoms, 108 k-points): 28 s on 16 vCPUs (AMD EPYC).", "Our DFT code, r²SCAN single point, 2 runs (4 atoms): 7 s (108 k-points) and 10 s (338 k-points) on 4 vCPUs (AMD EPYC).", "Our DFT code, r²SCAN single point with band energies, 2 runs (4 atoms, 108 k-points): 6 s (bands at 3 k-points) and 11 s (bands at 68 k-points) on 4 vCPUs (AMD EPYC).", "Our DFT code, HSE06 single point (4 atoms, 108 k-points): 18 s on 16 vCPUs (AMD EPYC).", "Our DFT code, r²SCAN single point with band energies (4 atoms, 196 k-points, bands at 4 k-points): 11 s on 4 vCPUs (Intel Xeon Platinum 8124M).", "Our DFT code, r²SCAN DFPT Γ-point phonons, permittivity and Born charges with their ground state (4 atoms, 108 k-points, 256-point k-mesh for the density and further k-points of its own for the field's response): 78 s on 4 vCPUs (Intel Xeon 6975P-C).", "pydefect, finite-size charge corrections, 18 runs: 2 to 3 s each on 4 vCPUs (AMD EPYC), summing to 46 s.", "Its runs, timed or not, include those on the perfect crystal, and the semilocal search for the defect's structures."]}}